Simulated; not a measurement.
{"formula": "Ba5ZnAl5", "space_group": "P-6m2", "property": "Bader charges", "method": {"name": "r²SCAN, with Bader's analysis of the density", "program": "our DFT code", "known_error": "In our tests on over 100 crystals, our DFT code's and VASP's mean charges of an element differed by 0.01 e in the median, and by about 0.3 e at most, in perchlorates, where our DFT code's match a calculation with all the electrons."}, "notes": ["Sites are numbered by element in the order of the structure's list, and are given only where an element's atoms differ by 0.05 e or more.", "A Bader charge is not an oxidation state: in a salt it's usually smaller, and in an alloy it also counts how the atoms share the space.", "Our own script averages the atoms' charges, and gives any maximum of the density on a bond between two like atoms of a non-metal or metalloid to those atoms.", "The remaining notes are on the crystal's structure and ground state.", "r²SCAN can give a metal moments that are too large, or that the real one lacks, and can choose the wrong order."], "caution": "Some of these results are doubtful; see the notes after them.", "structure": {"cell": {"a": 6.044, "c": 11.343}, "sites": [["Ba", "1a", 0, 0, 0], ["Ba", "2h", "1/3", "2/3", 0.3288], ["Ba", "2i", "2/3", "1/3", 0.2129], ["Zn", "1c", "1/3", "2/3", 0], ["Al", "2g", 0, 0, 0.323], ["Al", "3k", 0.8239, 0.1761, 0.5]], "relaxed_in": "r²SCAN", "starting_structure": "a calculated one, made by putting other elements into a structure from the Materials Project or the Crystallography Open Database and relaxing it with the learned potential PET-OMat"}, "values": {"mean_charges_e": null}, "ground_state": {"method": "r²SCAN", "program": "our DFT code", "energy_above_hull_meV_per_atom": 14, "magnetic_order": "antiferromagnetic"}, "notes_on_the_results": {"notes": ["A run for this analysis departs from the ground state's: a moment differs by 0.35 μB. So one of the two isn't converged, or they are in different states. For that reason its figures, which follow, don't count as the crystal's values.", "Bader charges, in e, as each element's mean: Ba +0.99, Zn −1.51 and Al −0.68.", "Where an element's atoms differ, their charges by site are: Al1 −0.92 and Al2 −0.52.", "The atoms' regions have mean volumes, in Å³, of: Ba 32.8, Zn 52.4 and Al 28.5.", "The remaining notes are on the crystal's structure and ground state.", "In its magnetic order, a distortion shifts atoms by up to 0.01 Å, which is averaged out in the structure that is given."]}, "run_times": {"this_property": ["Our DFT code, r²SCAN single point with Bader charges, 2 runs (22 atoms, 135 k-points, spin-polarised): 5.0 to 5.6 min each on 16 vCPUs (AMD EPYC)."]}}